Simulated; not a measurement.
{"material": "amorphous Ge₂₁In₁₉Te₆₀", "family": "selector and phase-change alloys", "design": {"base": "Te", "second": "In", "second_percent": 19, "third": "Ge", "third_percent": 21, "fourth": null, "fourth_percent": 0}, "nominal_atomic_percent": {"Ge": 21.0, "In": 19.0, "Te": 60.0}, "method": "One cell of this glass, which learned potentials quenched from the melt and DFT then relaxed. One cell's values scatter about the glass's. The melts were cooled under a load, which was chosen to bring six trial glasses near their measured densities. So fast a quench leaves more disorder than a real glass has, and the composition may really crystallise or unmix. VASP then calculated the cells in r²SCAN+rVV10 at one k-point, without spin. A cell counts as relaxed if no force is over 0.15 eV/Å. A learned potential proposes how the ions follow a strain or a field, and directions in which it slides are pinned. That can leave one cell's modulus a fifth too high. The moduli are Voigt's averages, an upper bound. Neighbours are counted within 0.4 Å of the sum of their covalent radii but not across four-membered rings, and their means are over the atoms. The mean bond length averages each kind of bond's median. The formation energy is from the elements' crystals and molecules, whose runs had their own cutoff and k-meshes, with no correction. The electrons' responses are plain r²SCAN's. The spectrum is of independent electrons on a finer mesh, with the empty bands raised by HSE06's shift. Tauc's line is fitted where α is 100,000 to 400,000 per cm. The index is at 1550 nm, from that spectrum alone. The index leaves out the defects' absorption, below the Tauc gap or under 0.25 eV in r²SCAN. A nearly gapless cell's index can be a fifth from the others'.", "check_against_measurements": {"summary": "Against measurements on chalcogenide films and glasses, this method's mean error, and its root-mean-square error in a change, were: density 3% low and 4% (32 cases, and 1 with no value); Young's modulus 14% low and 20% (32 cases); index 7% high and 11% (18 cases); dielectric constant κ 4% high and 24% (8 cases, and 2 with no value); Tauc gap 22% low and 29% (27 cases). Over amorphous materials of all sorts, they were 1% high and 2% for 50 bond lengths, and 1% high and 13% for 53 coordination numbers. Between like materials the Tauc gap did no better than predicting no change. There were too few cases to judge dielectric constant κ. No formation energy or thermal conductivity was compared.", "properties": {"density": {"bar": "met", "least_change_taken_as_resolved": "10%"}, "Young's modulus": {"bar": "missed, with an error in a change of 20%, against a bar of 13% and 44% for predicting no change", "least_change_taken_as_resolved": "22%"}, "refractive index": {"bar": "missed, with an error in a change of 11%, against a bar of 3.5% and 22% for predicting no change", "least_change_taken_as_resolved": "13%"}, "mean bond length": {"bar": "missed, with an error in a change of 2.7% among films, against a bar of 2% and 22% for predicting no change", "least_change_taken_as_resolved": "4%"}, "mean coordination number": {"bar": "missed, with an error in a change of 13% (15% among films), against a bar of 10% and 69% for predicting no change", "least_change_taken_as_resolved": "17%"}}, "failed": {"Tauc gap, between like materials": "an error in a change of 29%, against a bar of 9% and 24% for predicting no change"}}, "atoms_in_the_cell": {"Ge": 21, "In": 18, "Te": 59}, "density_g_per_cm3": 5.828, "youngs_modulus_gpa": 30.385, "mean_coordination": 3.184, "mean_bond_length_angstrom": 2.852, "formation_energy_ev_per_atom": -0.118, "bulk_modulus_gpa": 23.177, "shear_modulus_gpa": 11.855, "failures": [], "structure_from_the_learned_potential": {"cubic_cell_side_angstrom": 14.602, "positions_angstrom": {"Ge": [[2.331, 7.377, 12.351], [12.285, 9.972, 9.368], [10.288, 3.841, 12.315], [14.126, 0.546, 3.152], [12.792, 7.65, 12.506], [7.134, 2.566, 7.367], [5.95, 8.82, 6.247], [10.397, 13.102, 3.157], [14.388, 11.854, 1.582], [4.302, 6.415, 0.788], [5.278, 5.674, 8.883], [2.446, 7.043, 4.951], [7.159, 1.522, 2.145], [3.888, 8.897, 10.901], [14.052, 4.48, 4.356], [0.637, 7.843, 1.346], [8.066, 5.429, 0.683], [6.747, 4.696, 4.308], [6.319, 9.407, 10.873], [8.469, 8.079, 8.704], [11.235, 9.138, 1.97]], "In": [[0.65, 14.417, 12.812], [8.635, 14.131, 13.808], [3.128, 13.961, 1.755], [4.715, 13.532, 11.544], [3.052, 14.23, 5.9], [11.259, 2.113, 7.26], [10.437, 4.297, 3.97], [3.789, 10.209, 3.724], [3.812, 2.361, 13.492], [13.926, 3.941, 11.395], [2.659, 11.067, 8.104], [11.937, 0.509, 11.142], [3.114, 2.961, 3.232], [10.244, 10.606, 6.082], [12.481, 5.561, 0.928], [0.421, 7.032, 9.27], [13.4, 12.983, 6.874], [6.83, 10.377, 0.466]], "Te": [[1.195, 9.258, 3.679], [4.511, 11.686, 6.104], [4.491, 5.019, 12.97], [8.681, 6.358, 3.278], [12.038, 11.009, 3.875], [13.338, 1.902, 9.132], [11.728, 4.678, 6.393], [12.643, 13.819, 1.078], [6.832, 11.417, 12.418], [2.891, 8.732, 0.008], [7.819, 3.224, 13.17], [11.624, 11.862, 12.938], [13.364, 9.582, 0.254], [5.309, 11.953, 2.21], [5.726, 3.868, 1.875], [10.654, 9.623, 11.603], [4.814, 1.19, 7.963], [2.87, 11.37, 10.925], [0.102, 5.637, 13.851], [9.311, 11.791, 0.816], [4.955, 7.602, 3.882], [12.342, 5.968, 10.244], [1.852, 1.85, 0.907], [8.981, 0.648, 7.831], [1.801, 5.466, 2.82], [9.458, 4.563, 9.831], [0.289, 8.987, 11.291], [1.213, 13.086, 3.841], [12.614, 7.167, 3.207], [7.282, 10.415, 8.634], [7.844, 7.283, 11.112], [1.768, 12.352, 14.347], [6.091, 13.632, 9.126], [12.527, 3.157, 2.436], [8.228, 12.502, 5.12], [9.414, 2.014, 0.558], [11.079, 12.21, 8.338], [14.173, 7.619, 6.674], [12.16, 0.162, 5.101], [1.896, 4.866, 10.338], [0.075, 10.343, 7.128], [6.828, 3.497, 9.929], [4.744, 0.732, 3.884], [8.378, 2.359, 4.423], [6.622, 7.611, 14.41], [9.239, 14.564, 11.087], [13.299, 1.847, 13.268], [7.954, 9.757, 4.448], [1.223, 13.766, 8.096], [0.939, 2.257, 5.089], [1.524, 3.619, 7.716], [2.643, 1.042, 11.219], [7.227, 6.422, 7.055], [13.609, 12.734, 11.072], [10.882, 8.201, 7.68], [4.055, 4.381, 6.731], [10.33, 6.209, 13.862], [3.371, 8.212, 8.411], [5.593, 0.109, 14.027]]}}, "structure_relaxed_by_dft": {"cubic_cell_side_angstrom": 14.687, "positions_angstrom": {"Ge": [[2.334, 7.267, 12.513], [12.334, 10.061, 9.432], [10.495, 3.827, 12.289], [14.134, 0.612, 3.292], [12.8, 7.605, 12.513], [7.147, 2.562, 7.54], [6.106, 8.825, 6.079], [10.569, 13.252, 3.013], [14.443, 11.919, 1.681], [4.384, 6.556, 0.817], [5.331, 5.758, 8.778], [2.42, 7.144, 4.904], [7.117, 1.444, 2.083], [3.997, 8.857, 11.078], [14.131, 4.678, 4.348], [0.661, 7.988, 1.362], [8.033, 5.34, 0.624], [6.794, 4.413, 4.329], [6.423, 9.519, 10.934], [8.493, 8.195, 8.626], [11.287, 9.359, 1.908]], "In": [[0.682, 14.494, 12.968], [8.477, 14.196, 14.06], [3.04, 14.128, 1.907], [4.656, 13.523, 11.695], [3.151, 14.263, 6.066], [11.151, 2.192, 7.366], [10.433, 4.076, 3.927], [3.816, 10.326, 3.796], [3.775, 2.471, 13.644], [13.985, 3.992, 11.427], [2.559, 11.094, 8.221], [12.196, 0.469, 11.139], [3.138, 3.076, 3.319], [10.335, 10.835, 6.086], [12.535, 5.666, 0.951], [0.935, 7.176, 9.219], [13.509, 13.197, 6.942], [6.812, 10.4, 0.603]], "Te": [[1.173, 9.443, 3.691], [4.498, 11.721, 6.259], [4.531, 5.121, 13.108], [8.666, 6.155, 3.173], [12.132, 11.152, 3.856], [13.365, 1.987, 9.122], [11.592, 4.728, 6.358], [12.725, 13.936, 1.096], [6.819, 11.496, 12.579], [2.915, 8.807, 0.01], [8.061, 2.792, 12.748], [11.67, 11.875, 12.985], [13.409, 9.823, 0.121], [5.326, 12.106, 2.28], [5.686, 3.804, 1.861], [10.556, 9.646, 11.688], [4.756, 1.203, 8.115], [2.869, 11.318, 11.081], [0.025, 5.693, 13.855], [9.343, 11.829, 0.811], [4.969, 7.703, 3.797], [12.447, 6.044, 10.165], [1.824, 1.965, 0.976], [8.987, 0.73, 8.288], [1.744, 5.561, 2.77], [9.766, 4.835, 9.895], [0.218, 8.923, 11.313], [1.193, 13.269, 4.07], [12.498, 7.323, 3.209], [7.31, 10.521, 8.655], [8.042, 7.408, 11.089], [1.824, 12.484, 14.564], [6.103, 13.813, 9.324], [12.641, 3.221, 2.392], [8.247, 12.445, 5.086], [9.42, 1.98, 0.472], [11.203, 12.409, 8.372], [14.396, 7.552, 6.731], [12.11, 0.198, 5.194], [1.949, 4.815, 10.409], [14.632, 10.31, 7.269], [6.865, 3.72, 9.982], [4.733, 0.739, 3.942], [8.424, 2.118, 4.424], [6.724, 7.654, 14.5], [9.761, 13.766, 11.492], [13.387, 1.841, 13.322], [8.026, 9.75, 4.247], [1.198, 13.819, 8.277], [0.852, 2.42, 5.08], [1.534, 3.704, 7.683], [2.668, 1.073, 11.384], [7.342, 6.456, 6.957], [13.826, 12.739, 11.16], [10.909, 8.392, 7.576], [4.095, 4.433, 6.607], [10.343, 6.105, 13.925], [3.534, 8.303, 8.484], [5.565, 0.119, 14.151]]}}, "run_times": ["melt and quench on a learned NEP in LAMMPS, and an anneal on PET-MAD-S 1.6, 6 runs (98 to 102 atoms): 1,149 to 1,501 s each on 4 vCPUs (AMD EPYC).", "r²SCAN+rVV10 relaxation in VASP, 6 runs (98 to 102 atoms): 688 to 1,248 s each on 16 vCPUs (AMD EPYC).", "r²SCAN response to a field in VASP, 4 runs (98 to 102 atoms): 1,541 to 4,514 s each on 16 vCPUs (AMD EPYC, Intel Xeon).", "r²SCAN+rVV10 force constants in VASP, 4 runs (98 to 102 atoms): 732 to 1,401 s each on 16 vCPUs (AMD EPYC).", "r²SCAN+rVV10 elastic constants in VASP, 6 runs (98 to 102 atoms): 942 to 1,677 s each on 16 vCPUs (AMD EPYC, Intel Xeon).", "HSE06 levels in VASP, 4 runs (98 to 102 atoms): 149 to 462 s each on 16 vCPUs (AMD EPYC, Intel Xeon).", "r²SCAN optical spectrum in VASP, 4 runs (98 to 102 atoms): 541 to 654 s each on 16 vCPUs (AMD EPYC)."]}